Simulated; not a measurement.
{"formula": "KLiTiS3", "space_group": "C2/c", "property": "band gap", "method": {"name": "HSE06, without phonons or spin–orbit coupling, but for the values that name the coupling", "program": "dft", "known_error": "In our tests on 150 semiconductors to which it gave 1 to 4 eV, HSE06 missed the measured gap by 0.3 eV on average, and was up to about 1 eV too narrow in ionic ones."}, "structure": {"cell": {"a": 6.657, "b": 12.508, "c": 6.49, "beta": 100.72}, "sites": [["K", "4e", 0, 0.2444, 0.25], ["Li", "4e", 0, 0.9297, 0.25], ["Ti", "4e", 0, 0.5569, 0.25], ["S", "4e", 0, 0.7334, 0.25], ["S", "8f", 0.238, 0.467, 0.5049]], "relaxed_in": "r²SCAN", "starting_structure": "a calculated one, made by putting other elements into a structure from the Materials Project or the Crystallography Open Database and relaxing it with the learned potential PET-OMat"}, "values": {"band_gap_eV": 2.04, "gap_type": "direct", "valence_top_at": "Γ", "conduction_bottom_at": "Γ", "least_direct_gap_eV": 2.04, "band_gap_with_spin_orbit_eV": 2.04}, "ground_state": {"method": "r²SCAN", "program": "dft", "energy_above_hull_meV_per_atom": 0, "band_gap_eV": 1.32, "magnetic_order": "none"}, "notes_on_the_results": {"notes": ["Spin–orbit coupling doesn't change the gap in r²SCAN on this structure, and so is taken not to change HSE06's."]}, "run_times": {"this_property": ["HSE06 single point with band energies (12 atoms, 64 k-points, bands at 2 k-points): 11 s on 16 vCPUs (AMD EPYC).", "r²SCAN+SOC single point with band energies (12 atoms, 36 k-points, with a search for the band edges over many further k-points): 10 s on 16 vCPUs (Intel Xeon).", "Together these used 5.6 vCPU-minutes.", "Of these, the runs added for a study of the band edges with spin–orbit coupling (methods run: r²SCAN+SOC) used 2.7 vCPU-minutes.", "A calculation may also rest on runs that weren't added for it."]}}